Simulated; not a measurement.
{"formula": "NaPbB5O9", "space_group": "P2_1/c", "property": "band gap under pressure", "method": {"name": "r²SCAN, from cells of slightly less and more volume with the shape and atoms relaxed, at 0 K", "program": "dft", "known_error": "In our tests of r²SCAN on nine mostly stiff crystals without moments, the gap's dE/d ln V was on average 1.0 eV from the measured one and its dE/dP 7 meV per GPa, though a soft crystal's error per GPa can be many times that."}, "notes": ["The slopes leave out spin–orbit coupling, which can change them.", "The remaining notes are on the crystal's structure and ground state.", "The gap in r²SCAN is typically 20 to 30% too narrow, by our tests.", "With spin–orbit coupling a gap in r²SCAN is usually too narrow, so it needn't be nearer the real one than the gap without."], "caution": "The crystal's structure or ground state is in some doubt; see the notes after the results.", "values": {"gap_slope_with_pressure_meV_per_GPa": 90.0, "gap_slope_with_log_volume_eV": -2.71, "least_direct_gap_slope_with_log_volume_eV": -3.04, "hydrostatic_bulk_modulus_GPa": 30.1}, "structure": {"cell": {"a": 6.525, "b": 13.067, "c": 8.594, "beta": 104.74}, "sites": [["Na", "4e", 0.0351, 0.0886, 0.3704], ["Pb", "4e", 0.4107, 0.7112, 0.4442], ["B", "4e", 0.0449, 0.1516, 0.8535], ["B", "4e", 0.0806, 0.2455, 0.1178], ["B", "4e", 0.2934, 0.5516, 0.7538], ["B", "4e", 0.3349, 0.1129, 0.7257], ["B", "4e", 0.4105, 0.562, 0.1314], ["O", "4e", 0.0044, 0.6733, 0.4933], ["O", "4e", 0.0107, 0.7436, 0.7556], ["O", "4e", 0.0828, 0.5636, 0.7211], ["O", "4e", 0.2463, 0.1934, 0.6024], ["O", "4e", 0.267, 0.1287, 0.8706], ["O", "4e", 0.2722, 0.0139, 0.6492], ["O", "4e", 0.3334, 0.6526, 0.0731], ["O", "4e", 0.3715, 0.0426, 0.3181], ["O", "4e", 0.4309, 0.6264, 0.7312]], "relaxed_in": "r²SCAN", "starting_structure": "a measured one from the Crystallography Open Database"}, "ground_state": {"method": "r²SCAN", "program": "dft", "energy_above_hull_meV_per_atom": 0, "band_gap_eV": 5.08, "band_gap_with_spin_orbit_eV": 4.65, "magnetic_order": "none"}, "notes_on_the_results": {"notes": ["With 2% less and more volume (steps of 0.02 in ln V), and the shape and atoms relaxed, the pressure changes by +0.66 and −0.55 GPa, which is a bulk modulus of 30.1 GPa. Each 1% of volume changes a by 0.07%, b by 0.49% and c by 0.39%, and the angles too.", "The r²SCAN gap changes by +59 meV when squeezed and by −50 meV when stretched, so dE/d ln V is −2.71 eV and dE/dP is 90.0 meV per GPa.", "The least direct gap changes by +66 meV when squeezed and by −56 meV when stretched, so its dE/d ln V is −3.04 eV and its dE/dP is 101.0 meV per GPa.", "The remaining notes are on the crystal's structure and ground state.", "The ground state's band edges weren't searched for again with spin–orbit coupling, so its gap with that may be too wide."]}, "run_times": {"this_property": ["r²SCAN relaxation in a fixed cell, 9 runs (64 atoms, 48 k-points): from 24 s (4 steps) to 2.3 min (8 steps) on 16 vCPUs, summing to 8.6 min.", "r²SCAN single point with band energies, 3 runs (64 atoms, 20 k-points): from 24 s to 42 s (both of those: bands at 40 k-points) on 16 vCPUs, summing to 1.8 min.", "Together these used 2.8 vCPU-hours."]}}